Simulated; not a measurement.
{"formula": "Lu2Si2O7", "space_group": "P2_1/c", "property": "band gap", "method": {"name": "HSE06, without phonons or spin–orbit coupling, but for the values that name the coupling", "program": "dft"}, "notes": ["Coordinates of k are in the reciprocal axes of the conventional cell."], "values": {"band_gap_eV": 6.69, "gap_type": "indirect, but nearly direct", "valence_top_at": "zone-boundary point k = (0.5, 0, 0)", "conduction_bottom_at": "Γ", "least_direct_gap_eV": 6.71, "least_direct_gap_at": "Γ", "band_gap_with_spin_orbit_eV": 6.6}, "measured": ["Measured on Lu2Si2O7 (C2/m): optical gap 7.15 eV (10 K, exciton peak in synchrotron VUV luminescence excitation)."], "structure": {"cell": {"a": 4.703, "b": 10.629, "c": 5.492, "beta": 96.25}, "sites": [["Lu", "4e", 0.3912, 0.1512, 0.5925], ["Si", "4e", 0.1396, 0.613, 0.3534], ["O", "2a", 0, 0, 0], ["O", "4e", 0.1198, 0.2045, 0.2567], ["O", "4e", 0.2958, 0.5504, 0.1301], ["O", "4e", 0.3779, 0.684, 0.5412]], "relaxed_in": "r²SCAN", "starting_structure": "a calculated one from the Open Quantum Materials Database"}, "ground_state": {"method": "r²SCAN", "program": "dft", "energy_above_hull_meV_per_atom": 0, "band_gap_eV": 5.49, "magnetic_order": "none"}, "notes_on_the_results": {"notes": ["The gap with spin–orbit coupling is HSE06's, less the 0.09 eV that the coupling takes from the gap in r²SCAN on this structure."], "on_the_method": {"known_error": "In our tests on 19 crystals other than halides to which it gave over 6 eV, HSE06 missed the measured gap, mostly an edge of absorption, by 0.65 eV on average, and was usually too narrow."}}, "run_times": {"this_property": ["HSE06 single point with band energies (22 atoms, 20 k-points, bands at 6 k-points): 30 s on 16 vCPUs (AMD EPYC).", "r²SCAN+SOC single point with band energies (22 atoms, 40 k-points, with a search for the band edges over many further k-points): 21 s on 16 vCPUs (AMD EPYC).", "Together these used 14 vCPU-minutes.", "Of these, the runs added for a study of the band edges with spin–orbit coupling (methods run: r²SCAN+SOC) used 5.6 vCPU-minutes.", "A calculation may also rest on runs that weren't added for it."]}}